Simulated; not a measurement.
{"formula": "ScCo2RhC", "space_group": "P4/mmm", "property": "Bader charges", "method": {"name": "r²SCAN, with Bader's analysis of the density", "program": "our DFT code", "known_error": "In our tests on over 100 crystals, our DFT code's and VASP's mean charges of an element differed by 0.01 e in the median, and by about 0.3 e at most, in perchlorates, where our DFT code's match a calculation with all the electrons."}, "notes": ["A Bader charge is not an oxidation state: in a salt it's usually smaller, and in an alloy it also counts how the atoms share the space.", "Our own script averages the atoms' charges, and gives any maximum of the density on a bond between two like atoms of a non-metal or metalloid to those atoms.", "Electrons between the atoms, as in an electride, count as an atom's unless the density has a maximum there.", "The remaining notes are on the crystal's structure and ground state.", "r²SCAN puts the magnetic metals Cr, Fe and Co too low in energy beside many of their compounds, so one that has been made can seem unstable, most of all where that element is among its competing phases.", "r²SCAN can give a metal moments that are too large, or that the real one lacks, and can choose the wrong order."], "structure": {"cell": {"a": 3.823, "c": 4.125}, "sites": [["Sc", "1a", 0, 0, 0], ["Co", "2e", 0, 0.5, 0.5], ["Rh", "1c", 0.5, 0.5, 0], ["C", "1d", 0.5, 0.5, 0.5]], "relaxed_in": "r²SCAN", "starting_structure": "a calculated one from the Alexandria database"}, "values": {"mean_charges_e": {"Sc": 1.6, "Co": 0.05, "Rh": -0.58, "C": -1.13}, "mean_basin_volumes_Å3": {"Sc": 9.9, "Co": 12.4, "Rh": 17.2, "C": 8.3}}, "ground_state": {"method": "r²SCAN", "program": "our DFT code", "energy_above_hull_meV_per_atom": 150, "magnetic_order": "antiferromagnetic"}, "run_times": {"this_property": ["Our DFT code, r²SCAN single point with Bader charges (5 atoms, 1,400 k-points, spin-polarised): 1.7 min on 4 vCPUs (Intel Xeon)."]}}